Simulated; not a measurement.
{"formula": "MnSi", "space_group": "P2_13", "property": "relaxed structure and ground state", "method": {"name": "AM05", "program": "VASP 6.6.1", "in_general": "The crystal is relaxed with density functional theory in VASP, a plane-wave PAW code, using AM05, a GGA functional, with spin. DFT starts from a learned potential's guess (PET-MAD or PET-OMat) where that lies near the starting structure, and from the starting structure too where the guess goes far. A few collinear magnetic orders are tried wherever a moment survives, and the relaxation keeps the starting symmetry unless such an order lowers it. All this is at 0 K, for perfectly ordered crystals, without zero-point energy, spin–orbit coupling, a Hubbard U or long-range dispersion forces. VASP gives the energies, forces and stresses, and our own optimiser moves the atoms and the cell, with the stress corrected for the finite cutoff."}, "structure": {"cell": {"a": 4.462}, "sites": [["Mn", "4a", 0.1123, 0.1123, 0.1123], ["Si", "4a", 0.4043, 0.4043, 0.4043]], "relaxed_in": "AM05", "starting_structure": "a measured one from the Crystallography Open Database", "before_relaxation": {"space_group": "P2_13", "cell": {"a": 4.556}, "sites": [["Mn", "4a", 0.1119, 0.1119, 0.1119], ["Si", "4a", 0.4038, 0.4038, 0.4038]]}}, "values": {"volume_Å3_per_atom": 11.11, "density_g_per_cm3": 6.21, "formation_energy_eV_per_atom": -0.614, "band_gap_eV": 0.0, "magnetic_order": "ferromagnetic", "net_spin_moment_μB_per_formula_unit": 0.86, "largest_atomic_spin_moment_μB": 0.85}, "measured": ["Measured at an unlisted temperature: a = 4.556 Å (Jørgensen and Rasmussen, Powder Diffraction, 1991; COD 9013972). The relaxed volume is 6.1% smaller. In the measured cell, the relaxed fractional coordinates put every atom within 0.01 Å of its measured place."], "notes_on_the_results": {"notes": ["Relaxed MnSi: space group P2_13, 8 atoms in the primitive cell, 11.11 Å³ per atom, 6.21 g/cm³", "Neighbours: Mn has 7 Si (1 at 2.26, 3 at 2.35 and 3 at 2.49 Å) and 6 Mn at 2.74 Å. Si has 7 Mn (1 at 2.26, 3 at 2.35 and 3 at 2.49 Å). The shortest Si–Si distance is 2.76 Å.", "Formation energy: −0.614 eV per atom, from fcc Mn (space group Fm-3m, not its usual form) and Si (space group Fd-3m).", "Magnetism: ferromagnetic, with a net moment of 0.86 μB per formula unit (μ₀M = 0.452 T). The moments within atomic spheres, whose radii are about 0.4 of each atom's shortest bond and so grow with it, are Mn 0.85 μB.", "This is the lowest state found from 14 collinear starts. On the structure relaxed from parallel spins, rougher runs with fewer k-points give the states these energies in meV per Mn, by the share of Mn–Mn pairs that are opposed: parallel, 0; 1/3 at 2.74 Å, 2/3 at 4.05 Å and 2/3 at 4.30 Å (0.6 μB on Mn), +19.1; half at 2.74 Å, half at 4.05 Å and half at 4.30 Å (0.5 μB on Mn), +19.3; 1/3 at 2.74 Å, 1/3 at 4.05 Å and 2/3 at 4.30 Å (0.3 to 0.8 μB on Mn), +20. With each relaxed and with the full k-points, the best other state lies 16.6 meV per Mn higher. The list leaves out further states, from +21 up.", "Band gap (AM05): none, so it is a metal. The density of states at the Fermi level, averaged over about 0.1 eV, is 0.75 per eV per atom. Its spin polarisation is 27%, in favour of the minority spin. It isn't a half-metal: the majority spin has a gap of 0.22 eV, but the Fermi level lies 0.12 eV below it."]}, "run_times": {"this_calculation": ["VASP, AM05 single point, 10 runs (8 atoms): from 18 s (250 k-points, light settings) to 88 s (250 k-points, spin-polarised, light settings) on 16 vCPUs, summing to 8.5 min.", "VASP, AM05 single point, 11 runs (16 atoms, spin-polarised): from 1.8 min (5×5×5 k-mesh, light settings) to 7.7 min (432 k-points) on 32 vCPUs, summing to 34 min.", "The learned potential PET-OMat, finite-difference Hessian to precondition DFT's relaxation, 3 runs: from 9 s (8 atoms) to 11 s (16 atoms) on 4 vCPUs, summing to 30 s.", "VASP, AM05 relaxation (8 atoms, 250 k-points, spin-polarised, 3 steps): 78 s on 16 vCPUs (AMD EPYC).", "VASP, AM05 relaxation, 2 runs (16 atoms, spin-polarised, 3 steps): 4.3 min (5×5×5 k-mesh) and 8.2 min (128 k-points) on 32 vCPUs (AMD EPYC).", "VASP, AM05 single point with band energies (8 atoms, 864 k-points, bands at 179 k-points, spin-polarised): 3.9 min on 16 vCPUs (AMD EPYC).", "Together these used 29 vCPU-hours."]}}